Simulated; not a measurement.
{"formula": "BiFeSe", "space_group": "P2_1/c", "property": "magnetic ground state among collinear orders", "method": {"name": "r²SCAN", "program": "dft", "known_error": "On metals of V to Ni other than oxides and halides in our tests, it told rightly whether a magnet has a net moment or is an antiferromagnet in 82 of 96, made strong magnets' net moments 14% too large on average, and gave moments to 13 of 22 that have no magnetic order. Its competing phases and elements may have used any of our builds. Put on one zero, their energies agreed within 0.13 meV per atom in nine of ten, but about one magnetic run in fifty ended in another state."}, "notes": ["The moments are spins alone, and a site's is that within a sphere whose radius is about 0.4 of its atom's shortest bond.", "The values with spin–orbit coupling rest on a further run, with no atom moved and the spins started along c. All the others leave it out.", "Plain r²SCAN's moments in the antiferromagnetic metals that we tested were about right where the measured ones are large, but 1 to 2 μB too high where those are about 2 μB or less. Plain r²SCAN also gives moments, small or large, to many metals that have no magnetic order."], "caution": "Some of these results are doubtful; see the notes after them.", "structure": {"cell": {"a": 6.573, "b": 6.55, "c": 6.615, "beta": 112.07}, "sites": [["Bi", "4e", 0.1385, 0.1359, 0.3686], ["Fe", "4e", 0.3063, 0.5113, 0.3001], ["Se", "4e", 0.3428, 0.6348, 0.6611]], "relaxed_in": "r²SCAN", "starting_structure": "a calculated one from the Alexandria database"}, "values": {"magnetic_order": "antiferromagnetic", "kind_of_order_is_decided_in_this_method": true, "net_moment_μB_per_formula_unit": 0.0, "site_moments_μB": {"Bi": [0.12, -0.12], "Fe": [2.72, -2.72]}, "with_spin_orbit": {"sizes_of_spin_moments_μB": {"Fe": 2.77}}, "without_it_on_the_same_k_points": {"sizes_of_spin_moments_μB": {"Fe": 2.71}}, "list_of_orders": [{"order": "the ground state's order (spins opposed in all of the Fe–Fe pairs at 2.88 Å, all at 4.33 Å, none at 4.44 Å and none at 4.55 Å)", "energy_meV_per_magnetic_atom": -27}, {"order": "parallel spins", "energy_meV_per_magnetic_atom": 0}, {"order": "spins opposed in none of the Fe–Fe pairs at 2.88 Å, all at 4.33 Å, none at 4.44 Å and all at 4.55 Å", "energy_meV_per_magnetic_atom": 19.0}, {"order": "spins opposed in half of the Fe–Fe pairs at 2.88 Å, half at 4.33 Å, half at 4.44 Å and half at 4.55 Å", "energy_meV_per_magnetic_atom": 26}]}, "ground_state": {"method": "r²SCAN", "program": "dft", "energy_above_hull_meV_per_atom": 214}, "notes_on_the_results": {"notes": ["By their coarse meshes of k-points, the list's energies can be several meV off.", "Spins are opposed in all of the Fe–Fe pairs at 2.91 Å. The spins form (100) layers 2.4 to 3.7 Å apart, two up and two down.", "This is the lowest state found from 15 collinear starts. The list's distances and energies, per Fe, are from rougher runs with fewer k-points, on the structure relaxed from parallel spins. With the two compared states relaxed and with the full k-points, this state lies 31 meV per Fe below parallel spins. The list leaves out further states, from +31 up.", "Spin–orbit coupling takes the ground state's density of states at the Fermi level from 0.43 to 0.29 per eV per atom."]}}